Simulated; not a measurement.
{"material": "amorphous Ge₃₈S₃₈Te₂₄", "family": "infrared chalcogenide glasses", "design": {"base": "S", "second": "Te", "second_percent": 24, "third": "Ge", "third_percent": 38, "fourth": null, "fourth_percent": 0}, "nominal_atomic_percent": {"Ge": 38.0, "S": 38.0, "Te": 24.0}, "method": "One cell of this glass, which learned potentials quenched from the melt and DFT then relaxed. One cell's values scatter about the glass's. The melts were cooled under a load, which was chosen to bring six trial glasses near their measured densities. So fast a quench leaves more disorder than a real glass has, and the composition may really crystallise or unmix. VASP then calculated the cells in r²SCAN+rVV10 at one k-point, without spin. A learned potential proposes how the ions follow a strain or a field, and directions in which it slides are pinned. That can leave one cell's modulus a fifth too high. The moduli are Voigt's averages, an upper bound. Neighbours are counted within 0.4 Å of the sum of their covalent radii but not across four-membered rings, and their means are over the atoms. The mean bond length averages each kind of bond's median. The formation energy is from the elements' crystals and molecules, with no correction. The electrons' responses are plain r²SCAN's. The spectrum is of independent electrons on a finer mesh, with the empty bands raised by HSE06's shift. Tauc's line is fitted where α is 100,000 to 400,000 per cm. The index is at 1550 nm, from that spectrum alone. The index leaves out the defects' absorption, below the Tauc gap or under 0.25 eV in r²SCAN. A nearly gapless cell's index can be a fifth from the others'.", "check_against_measurements": {"summary": "Against measurements on chalcogenide films and glasses, this method's mean error, and its root-mean-square error in a change, were: density 3% low and 4% (32 cases, and 1 with no value); Young's modulus 14% low and 20% (32 cases); index 7% high and 11% (18 cases); dielectric constant κ 4% high and 24% (8 cases, and 2 with no value); Tauc gap 22% low and 29% (27 cases). Over amorphous materials of all sorts, they were 1% high and 2% for 50 bond lengths, and 1% high and 13% for 53 coordination numbers. Between like materials the Tauc gap did no better than predicting no change. There were too few cases to judge dielectric constant κ. No formation energy or thermal conductivity was compared.", "properties": {"density": {"bar": "met", "least_change_taken_as_resolved": "10%"}, "Young's modulus": {"bar": "missed, with an error in a change of 20%, against a bar of 13% and 44% for predicting no change", "least_change_taken_as_resolved": "22%"}, "refractive index": {"bar": "missed, with an error in a change of 11%, against a bar of 3.5% and 22% for predicting no change", "least_change_taken_as_resolved": "13%"}, "mean bond length": {"bar": "missed, with an error in a change of 2.7% among films, against a bar of 2% and 22% for predicting no change", "least_change_taken_as_resolved": "4%"}, "mean coordination number": {"bar": "missed, with an error in a change of 13% (15% among films), against a bar of 10% and 69% for predicting no change", "least_change_taken_as_resolved": "17%"}}, "failed": {"Tauc gap, between like materials": "an error in a change of 29%, against a bar of 9% and 24% for predicting no change"}}, "atoms_in_the_cell": {"Ge": 38, "S": 38, "Te": 24}, "density_g_per_cm3": 4.113, "youngs_modulus_gpa": 23.052, "mean_coordination": 2.72, "mean_bond_length_angstrom": 2.411, "formation_energy_ev_per_atom": -0.129, "refractive_index": 3.176, "tauc_gap_ev": 0.842, "bulk_modulus_gpa": 14.676, "shear_modulus_gpa": 9.309, "hse06_gap_between_levels_at_gamma_ev": 1.13, "failures": ["It gave no response to a field. The electrons didn't reach self-consistency."], "structure_from_the_learned_potential": {"cubic_cell_side_angstrom": 14.128, "positions_angstrom": {"Ge": [[1.797, 11.969, 0.37], [4.381, 1.999, 5.483], [14.041, 4.286, 4.827], [7.654, 2.947, 14.056], [1.706, 8.806, 1.383], [4.709, 13.707, 5.244], [12.009, 13.897, 5.11], [4.267, 8.536, 6.135], [2.721, 7.461, 13.681], [2.24, 0.533, 12.48], [13.183, 1.674, 11.362], [7.44, 7.009, 7.705], [12.961, 14.095, 8.442], [9.345, 0.756, 6.373], [1.062, 6.561, 5.622], [9.05, 11.121, 13.591], [0.3, 2.149, 6.032], [7.384, 13.28, 11.963], [7.512, 8.04, 5.406], [6.363, 13.083, 8.71], [10.259, 9.862, 11.837], [1.554, 4.614, 12.929], [5.06, 5.256, 13.223], [14.004, 5.039, 0.815], [2.911, 0.676, 2.04], [11.144, 3.379, 12.599], [4.996, 9.268, 8.415], [10.484, 8.154, 6.514], [4.811, 10.636, 1.926], [11.314, 7.225, 12.064], [12.434, 8.891, 9.368], [5.896, 1.388, 11.879], [1.527, 8.315, 8.467], [7.096, 2.799, 7.988], [2.658, 13.672, 8.124], [11.109, 12.375, 3.365], [9.739, 0.107, 1.299], [3.296, 5.397, 8.465]], "S": [[12.256, 6.766, 10.095], [3.515, 7.811, 9.495], [12.461, 8.951, 7.105], [9.029, 9.67, 5.839], [7.045, 8.778, 9.067], [0.887, 12.94, 12.706], [2.514, 1.842, 0.146], [13.178, 2.131, 7.933], [5.746, 9.13, 4.552], [6.934, 11.227, 12.957], [11.275, 13.208, 7.17], [9.545, 13.377, 13.222], [2.785, 12.903, 5.886], [4.165, 13.971, 11.667], [11.848, 13.608, 1.61], [12.473, 1.776, 13.482], [9.192, 7.853, 11.765], [8.241, 12.757, 9.836], [0.513, 12.707, 8.317], [6.886, 5.027, 0.354], [9.647, 6.741, 8.0], [5.659, 1.149, 8.76], [10.894, 1.634, 4.839], [0.376, 9.543, 9.912], [6.021, 1.488, 0.077], [0.062, 0.146, 5.007], [1.414, 13.164, 2.233], [3.822, 11.275, 14.024], [12.072, 14.088, 10.493], [12.182, 9.133, 12.769], [3.239, 5.417, 0.523], [1.24, 6.851, 12.185], [0.809, 6.233, 8.061], [0.345, 10.31, 0.501], [2.946, 9.624, 2.977], [10.855, 10.417, 9.741], [1.232, 1.753, 10.884], [12.394, 3.678, 10.75]], "Te": [[8.413, 6.52, 3.469], [11.799, 4.743, 6.174], [4.198, 3.742, 11.376], [0.2, 7.043, 2.513], [8.552, 12.931, 3.167], [8.753, 2.773, 11.708], [9.606, 2.629, 8.331], [3.813, 5.961, 5.77], [9.437, 2.661, 1.745], [6.698, 12.355, 6.258], [11.12, 6.717, 4.358], [9.224, 9.391, 1.492], [13.221, 3.238, 2.546], [11.38, 5.562, 14.123], [6.139, 8.313, 0.995], [5.258, 13.793, 2.679], [1.897, 9.616, 6.244], [11.668, 9.921, 2.733], [4.373, 11.471, 9.654], [6.257, 5.112, 9.138], [6.749, 3.075, 5.422], [2.617, 2.458, 7.407], [5.153, 7.876, 12.586], [2.818, 2.795, 3.55]]}}, "structure_relaxed_by_dft": {"cubic_cell_side_angstrom": 14.166, "positions_angstrom": {"Ge": [[1.83, 11.93, 0.341], [4.423, 2.023, 5.433], [13.865, 4.281, 4.899], [7.793, 2.983, 14.052], [1.83, 8.815, 1.348], [4.831, 13.761, 5.319], [12.258, 13.855, 5.031], [4.041, 8.741, 6.148], [2.812, 7.488, 13.68], [2.281, 0.527, 12.516], [13.254, 1.651, 11.341], [7.328, 7.067, 7.597], [13.104, 14.037, 8.435], [9.562, 0.727, 6.221], [0.801, 6.639, 5.504], [9.064, 11.199, 13.937], [0.394, 2.178, 6.033], [7.342, 13.322, 12.195], [7.355, 8.303, 5.42], [6.405, 13.241, 8.813], [10.143, 9.968, 12.068], [1.744, 4.571, 12.92], [5.241, 5.347, 13.16], [14.155, 4.996, 0.779], [2.942, 0.585, 2.046], [11.213, 3.373, 12.577], [4.8, 9.355, 8.414], [10.497, 8.187, 6.481], [4.93, 10.584, 1.884], [11.177, 7.27, 12.188], [12.261, 8.96, 9.539], [5.988, 1.447, 11.991], [1.296, 8.36, 8.52], [7.137, 2.776, 7.917], [2.629, 13.583, 8.139], [11.307, 12.267, 3.296], [9.828, 0.088, 1.271], [3.047, 5.524, 8.321]], "S": [[12.013, 6.803, 10.175], [3.305, 7.971, 9.533], [12.371, 9.088, 7.316], [9.026, 9.769, 5.889], [6.839, 8.757, 9.064], [0.95, 12.948, 12.71], [2.59, 1.795, 0.169], [13.353, 2.033, 7.968], [5.612, 9.58, 4.773], [6.941, 11.28, 13.172], [11.425, 13.204, 7.102], [9.549, 13.474, 13.252], [3.045, 12.681, 5.968], [4.238, 14.075, 11.706], [11.925, 13.523, 1.493], [12.551, 1.762, 13.467], [9.056, 7.936, 11.997], [8.213, 12.878, 10.034], [0.516, 12.525, 8.215], [7.163, 5.143, 0.139], [9.531, 6.73, 7.878], [5.634, 1.248, 8.829], [11.23, 1.618, 4.762], [0.206, 9.485, 10.1], [6.059, 1.662, 0.155], [0.282, 0.143, 5.024], [1.423, 13.122, 2.208], [3.856, 11.258, 14.014], [12.195, 14.052, 10.488], [12.097, 9.14, 12.923], [3.416, 5.429, 0.454], [1.261, 6.812, 12.266], [0.643, 6.248, 8.066], [0.386, 10.257, 0.458], [2.969, 9.73, 2.964], [10.711, 10.49, 9.939], [1.282, 1.731, 10.901], [12.445, 3.645, 10.704]], "Te": [[8.009, 6.843, 3.394], [11.495, 4.607, 5.98], [4.258, 3.803, 11.362], [0.42, 6.985, 2.501], [8.744, 12.863, 3.176], [8.84, 2.629, 11.695], [9.654, 2.523, 8.287], [3.713, 6.173, 5.688], [9.587, 2.652, 1.72], [6.953, 12.644, 6.385], [11.658, 6.966, 4.506], [9.026, 9.117, 1.831], [13.471, 3.176, 2.519], [11.412, 5.511, 14.136], [6.091, 8.012, 1.151], [5.255, 13.662, 2.715], [1.623, 9.719, 6.314], [11.673, 9.764, 2.674], [4.377, 11.623, 9.697], [6.221, 5.072, 8.991], [6.844, 3.024, 5.34], [2.722, 2.599, 7.383], [5.18, 7.972, 12.571], [2.73, 2.697, 3.542]]}}, "run_times": ["melt and quench on a learned NEP in LAMMPS, and an anneal on PET-MAD-S 1.6, 6 runs (100 atoms): 888 to 1,217 s each on 4 vCPUs (AMD EPYC, Intel Xeon).", "r²SCAN+rVV10 relaxation in VASP, 6 runs (100 atoms): 269 to 1,608 s each on 16 vCPUs (AMD EPYC, Intel Xeon).", "r²SCAN response to a field in VASP, 3 runs (100 atoms): 1,191 to 4,229 s each on 16 vCPUs (AMD EPYC, Intel Xeon).", "r²SCAN+rVV10 force constants in VASP, 3 runs (100 atoms): 592 to 641 s each on 16 vCPUs (AMD EPYC, Intel Xeon).", "r²SCAN+rVV10 elastic constants in VASP, 6 runs (100 atoms): 611 to 1,251 s each on 16 vCPUs (AMD EPYC, Intel Xeon).", "HSE06 levels in VASP, 4 runs (100 atoms): 141 to 240 s each on 16 vCPUs (AMD EPYC, Intel Xeon).", "r²SCAN optical spectrum in VASP, 4 runs (100 atoms): 375 to 427 s each on 16 vCPUs (Intel Xeon).", "r²SCAN response to a field in VASP, with no result: 3,546 s on 16 vCPUs (Intel Xeon)."]}